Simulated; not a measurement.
{"formula": "W3Te2Se4", "space_group": "P3m1", "property": "relaxed structure and formation energy", "method": {"name": "r²SCAN+rVV10", "program": "our DFT code", "known_error": "On layered crystals in our tests, it missed measured formation enthalpies by 0.08 eV per atom and volumes by 1.9% on average. Its competing phases and elements may have used any of our builds. Put on one zero, their energies agreed within 0.13 meV per atom in nine of ten, but about one magnetic run in fifty ended in another state."}, "notes": ["A learned potential took the relaxation's first steps, and DFT finished it. No distortion of lower symmetry was looked for, except any that an order of spins or orbitals brings, so the crystal may be unstable against one.", "The values with spin–orbit coupling rest on a further run, with no atom moved. All the others leave it out. In our tests on six compounds, our DFT code and VASP differed by 0.01 eV per atom on average in the coupling's effect on the formation energy.", "The hull is built from a list of measured and predicted phases of these elements, in the same method. Most of those were relaxed by a learned potential and then loosely by DFT, which in a few left the potential's cell as it was.", "In our tests the cohesive energies of 22 transition metals missed by 0.4 eV per atom on average, and a compound carries its elements' errors in proportion.", "A label such as W1 counts that element's sites, in the structure's order.", "The formation energy is relative to bcc W, trigonal Te and trigonal Se.", "Without spin–orbit coupling, a narrow gap in r²SCAN+rVV10 of a compound of Sb, Te, Hg or Tl can be too wide as well as too narrow.", "With spin–orbit coupling a gap in r²SCAN+rVV10 is usually too narrow, so it needn't be nearer the real one than the gap without."], "structure": {"cell": {"a": 3.373, "c": 20.928}, "sites": [["W", "1a", 0, 0, 0], ["W", "1a", 0, 0, 0.3598], ["W", "1b", "1/3", "2/3", 0.6708], ["Te", "1b", "1/3", "2/3", 0.0892], ["Te", "1b", "1/3", "2/3", 0.9108], ["Se", "1a", 0, 0, 0.5925], ["Se", "1a", 0, 0, 0.7492], ["Se", "1b", "1/3", "2/3", 0.2814], ["Se", "1b", "1/3", "2/3", 0.4381]], "relaxed_in": "r²SCAN+rVV10", "before_relaxation": {"source": "a calculated one from the Alexandria database", "space_group": "P3m1", "cell": {"a": 3.396, "c": 22.37}, "sites": [["W", "1a", 0, 0, 0], ["W", "1a", 0, 0, 0.3567], ["W", "1b", "1/3", "2/3", 0.6715], ["Te", "1b", "1/3", "2/3", 0.0842], ["Te", "1b", "1/3", "2/3", 0.9157], ["Se", "1a", 0, 0, 0.5975], ["Se", "1a", 0, 0, 0.7456], ["Se", "1b", "1/3", "2/3", 0.2827], ["Se", "1b", "1/3", "2/3", 0.4307]]}}, "values": {"formation_energy_eV_per_atom": -0.397, "energy_above_hull_meV_per_atom": 50, "cohesive_energy_eV_per_atom": 4.95, "band_gap_eV": 0.79, "gap_is_direct": true, "least_direct_gap_eV": 0.79, "density_g_per_cm3": 9.04, "volume_Å3_per_atom": 22.91, "magnetic_order": "none", "formation_energy_with_spin_orbit_eV_per_atom": -0.371, "band_gap_with_spin_orbit_eV": 0.55, "least_direct_gap_with_spin_orbit_eV": 0.55, "dimensions_of_bonding": 2, "is_polar": true, "nearest_neighbours_Å": {"W–Se": 2.55, "W–Te": 2.7}, "neighbours": {"W1": "6 Te at 2.70 Å and 6 W at 3.37 Å [WTe₆ trigonal prism]", "W2 and W3": "6 Se at 2.55 Å and 6 W at 3.37 Å [WSe₆ trigonal prism]", "Te1 and Te2": "3 W at 2.70 Å", "Se1, Se2, Se3 and Se4": "3 W at 2.55 Å"}, "lowest_mixture_of_other_formulas": [{"formula": "WSe2", "space_group": "P6_3/mmc", "share_of_atoms": 0.667, "formation_energy_eV_per_atom": -0.614, "structure_is_from": "the Materials Project"}, {"formula": "WTe2", "space_group": "Pmn2_1", "share_of_atoms": 0.333, "formation_energy_eV_per_atom": -0.115, "structure_is_from": "the Materials Project"}], "energy_above_that_mixture_meV_per_atom": 50}, "notes_on_the_results": {"notes": ["Through its 6 Te, W1 shares edges with 6 W. Through their 6 Se, W2 and W3 each share edges with 6 W.", "The strongest bonds, judged by their lengths, form layers, and the shortest contact between those is Se–Se at 3.77 Å.", "Another structure of this formula, one from the Materials Project in space group P3m1 too but with its atoms arranged differently, lies 17 meV per atom above the crystal.", "No moments survive from a start with parallel spins.", "The band gap is direct, at H. The conduction bands are as low at K, to within 0.01 eV."]}, "run_times": {"relaxation_and_ground_state": ["The learned potential PET-MAD, first guess at the structure, which DFT may not use (9 atoms): 18 s on 4 vCPUs (Intel Xeon).", "Our DFT code, r²SCAN+rVV10 single point, 2 runs (9 atoms): 7 s (36 k-points) and 16 s (49 k-points, spin-polarised) on 4 vCPUs (AMD EPYC).", "Our DFT code, r²SCAN+rVV10 relaxation, 2 runs (9 atoms): 20 s (49 k-points, 7 steps) and 21 s (98 k-points, 4 steps) on 4 vCPUs (AMD EPYC).", "Our DFT code, r²SCAN+rVV10 relaxation (9 atoms, 242 k-points, 2 steps): 8 s on 16 vCPUs (AMD EPYC).", "Our DFT code, r²SCAN+rVV10 single point with band energies, 2 runs (9 atoms, 98 k-points): 15 s (bands at 8 k-points) and 18 s (bands at 39 k-points) on 4 vCPUs (AMD EPYC).", "Our DFT code, r²SCAN+rVV10+SOC single point with band energies, 2 runs (9 atoms, 36 k-points): 9 s (bands at 11 k-points) and 10 s (with a search for the band edges over many further k-points) on 16 vCPUs (AMD EPYC).", "Together these used 15 vCPU-minutes."]}}